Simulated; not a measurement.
{"formula": "PrH2I", "space_group": "R-3m", "property": "Bader charges", "method": {"name": "r²SCAN+rVV10, with Bader's analysis of the density", "program": "our DFT code", "known_error": "In our tests on ten compounds of lanthanides with 4f in the core, our DFT code's charge on the lanthanide was 0.03 to 0.08 e higher than VASP's, and no other element's differed by more."}, "notes": ["A Bader charge is not an oxidation state: in a salt it's usually smaller, and in an alloy it also counts how the atoms share the space.", "Our own script averages the atoms' charges, and gives any maximum of the density on a bond between two like atoms of a non-metal or metalloid to those atoms.", "The values leave out spin–orbit coupling.", "The remaining notes are on the crystal's structure and ground state.", "Pr is calculated as trivalent, with its 4f electrons held in the core, so their moment and levels are left out. Its PAW file is pslibrary's, regenerated with an added f projector that was set by agreement with VASP.", "The gap in r²SCAN+rVV10 is usually too narrow, but the 4f levels that are left out, above all Pr's and Tb's, can really lie inside a wide gap, and make the real one narrower still.", "The ground state's values with spin–orbit coupling are our DFT code's without it, plus the changes that VASP finds in r²SCAN, since our DFT code can't add it with our PAW files that hold 4f electrons in the core."], "values": {"mean_charges_e": {"Pr": 1.87, "H": -0.64, "I": -0.6}, "mean_basin_volumes_Å3": {"Pr": 19.2, "H": 9.1, "I": 42.3}}, "structure": {"cell": {"a": 4.037, "c": 33.88}, "sites": [["Pr", "6c", 0, 0, 0.117], ["H", "6c", 0, 0, 0.1869], ["H", "6c", 0, 0, 0.4555], ["I", "6c", 0, 0, 0.282]], "relaxed_in": "r²SCAN+rVV10", "starting_structure": "a calculated one, made by putting other elements into a structure from the Materials Project or the Crystallography Open Database and relaxing it with the learned potential PET-OMat"}, "ground_state": {"method": "r²SCAN+rVV10", "program": "our DFT code", "energy_above_hull_meV_per_atom": 0, "magnetic_order_without_4f_moments": "none"}, "run_times": {"this_property": ["Our DFT code, r²SCAN+rVV10 single point with Bader charges (8 atoms, 338 k-points): 39 s on 4 vCPUs (Intel Xeon)."]}}